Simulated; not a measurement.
{"formula": "ErBiW2O9", "space_group": "Pnma", "property": "the gap in a hybrid whose share of exact exchange follows the crystal's screening", "method": {"name": "a dielectric-dependent hybrid, starting from the crystal as relaxed in r²SCAN", "program": "dft", "run_in": "DD-r²SCANH", "in_general": "DD-r²SCANH is r²SCAN with a share 1/ε∞ of exact exchange at every range. Elements beyond Ni bring spin–orbit coupling, except beside some lanthanides. Zero-point motion, narrowing wide gaps by up to 1 eV, is omitted. Allowing for both, over 39 solids (Riemelmoser et al., 2026, Nat. Commun. 17, 8323) its mean error was 0.1 eV for gaps under 4.5 eV and 0.4 above. HSE06 rivals it only below 2 eV. The DFT code gives the permittivity and the levels, and our own scripts find the band edges among them.", "caveats": ["This hybrid has no fitted number, but its authors chose r²SCAN as its base by agreement with measured band gaps, and this crystal may have been among those compared.", "Our PAW files hold the 4f electrons of Er in the core, as those of a trivalent ion, so its 4f moments and levels are left out unless a method treats that shell by name."]}, "notes": ["The DFT code calculated the crystal as relaxed in r²SCAN, with no atom moved, in the dielectric-dependent hybrid DD-r²SCANH, which here is r²SCAN with 22.1% exact exchange at every range.", "The 4f electrons of Er are held in the core, so this is the gap between the other bands, and any 4f level inside it is missed. The hybrid's stated error wasn't measured on such crystals."], "values": {"band_gap_by_DD-r²SCANH_in_eV": 4.97, "excess_of_the_least_direct_gap_over_the_band_gap_by_DD-r²SCANH_in_eV": 0.16, "electronic_permittivity_by_r²SCAN": 4.53}, "structure": {"cell": {"a": 31.866, "b": 5.627, "c": 3.935}, "sites": [["Er", "4c", 0.1678, 0.25, 0.2371], ["Bi", "4c", 0.0277, 0.25, 0.7872], ["W", "4c", 0.2937, 0.25, 0.2957], ["W", "4c", 0.4199, 0.25, 0.7906], ["O", "4c", 0.2387, 0.25, 0.229], ["O", "4c", 0.2975, 0.25, 0.7482], ["O", "4c", 0.426, 0.25, 0.2453], ["O", "8d", 0.0292, 0.5213, 0.2383], ["O", "8d", 0.1141, 0.5012, 0.2366], ["O", "8d", 0.1788, 0.0283, 0.7326]], "relaxed_in": "r²SCAN", "starting_structure": "a calculated one from the Materials Project"}, "notes_on_the_results": {"notes": ["That share is the inverse of the electronic permittivity, which by perturbation theory in r²SCAN is 4.53, the mean of the principal values 4.16, 4.71 and 4.72.", "Band gap in DD-r²SCANH, without spin–orbit coupling: 4.97 eV, indirect, from a point near k = (0, 0.33, 0) to Γ. The least direct gap is 5.13 eV, at a point near k = (0, 0.23, 0). Here k is in the reciprocal axes of the conventional cell.", "The DFT code can't include spin–orbit coupling with that core, and with Bi and W present the coupling may narrow the gap, by anything from next to nothing to some tenths of an eV or more."]}, "run_times": {"this_calculation": ["r²SCAN DFPT permittivity and Born charges with their ground state (52 atoms, 20 k-points, 60-point k-mesh for the field's response in a reduced basis): 11 min on 16 vCPUs (AMD EPYC).", "r²SCAN-based global hybrid single point with band energies (52 atoms, 18 k-points, bands at 10 k-points): 14 min on 32 vCPUs (AMD EPYC).", "Together these used 10 vCPU-hours."]}}